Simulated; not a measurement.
{"formula": "LaZn2Al6", "space_group": "P4/mmm", "property": "optical response and colour of a metal", "method": {"name": "r²SCAN", "program": "dft", "known_error": "In our tests on 21 metals, its reflectance near 633 nm missed the measured one by 4 percentage points in the median, but by 19 to 28 in copper, TiN and AuAl₂, and in an earlier test by 38 in VN."}, "notes": ["The spectrum is that of independent particles, without local fields or spin–orbit coupling. The free electrons' damping isn't calculated, but taken as 0.1 eV. The transitions between bands are smeared by 0.1 eV, and their lifetimes, which would smooth peaks and dips, are left out.", "A reflectance is a flat surface's at normal incidence, and the colour is that of its mirror reflection in daylight. They and ε are means over polarisations. The film is free-standing and has that mean ε, and the sunlight is AM1.5G. The sphere is far smaller than the wavelength, and a value for a range is a mean over photon energy.", "r²SCAN misplaces the f levels of La, so the transitions from or to them are unreliable.", "The lowest plasmon is taken as the first energy at which ε₁ rises through zero with an ε₂ under 2, or under 5 if that zero is sharp. The strongest peak of energy loss can lie far higher. Over 8 eV ε₁ often grazes zero, so the plasmon can be many eV wide, and another zero could have counted. Its energy hasn't been tested against measurement."], "structure": {"cell": {"a": 4.113, "c": 9.675}, "sites": [["La", "1a", 0, 0, 0], ["Zn", "2h", 0.5, 0.5, 0.13], ["Al", "1b", 0, 0, 0.5], ["Al", "1d", 0.5, 0.5, 0.5], ["Al", "4i", 0, 0.5, 0.2951]], "relaxed_in": "r²SCAN", "starting_structure": "a calculated one from the Alexandria database"}, "values": {"unscreened_plasma_energy_of_free_electrons_eV": 5.85, "least_unscreened_plasma_energy_over_polarisations_eV": 4.23, "polarisation_of_plasmon_and_onset": "across c", "lowest_plasmon_eV": 14.12, "interband_onset_eV": null, "reflectance_percent": {"450 nm": 77, "550 nm": 77, "633 nm": 73, "650 nm": 73}, "permittivity_at_633_nm": {"ε1": -19, "ε2": 43}, "interband_ε2": {"0.5 eV": 119, "0.75 eV": 70, "1 eV": 58, "1.25 eV": 48, "1.5 eV": 46, "2 eV": 42, "3 eV": 14, "5 eV": 3.6}, "plasmonic_quality_−ε1/ε2_at_633_nm": 0.44, "colour_CIELAB": {"L*": 90, "a*": -1, "b*": 0, "C*": 1}, "sunlight_absorbed_by_an_opaque_piece_percent": 24, "daylight_through_a_10_nm_film_percent": 9, "width_of_hyperbolic_range_eV": 0.0, "absorption_of_a_small_sphere_in_water_um2_per_um3": {"400 to 700 nm": 7.0, "700 to 1350 nm": 2.4}, "mean_interband_ε2_from_800_to_2500_nm": 62}, "ground_state": {"method": "r²SCAN", "program": "dft", "energy_above_hull_meV_per_atom": 85, "magnetic_order": "none"}, "notes_on_the_results": {"notes": ["The free electrons' plasma energy is 5.85 eV (6.5 across c and 4.2 along c). The plasmon is given for light polarised across c, where the crystal conducts best. With the transitions between bands, the lowest plasmon lies at 14.12 eV, where that polarisation's ε₁ rises through zero and ε₂, with the free electrons' part, is 0.19.", "For light polarised across c, the ε₂ of the transitions between bands is already over 1 at 0.3 eV, the lowest energy that is looked at, so no onset is given. A clear window, in which it stays under 1 just above the plasmon, is looked for only where the plasmon lies under 5 eV.", "At 633 nm, depending on the polarisation, it reflects 74% across c and 71% along c, a contrast of 3 points.", "The absorption of a small sphere of it in water has no strong, clear peak between 0.5 and 5 eV, but rises to 69 μm² per μm³ by 5 eV. The sphere's plasmon needs ε₁ near −3.5 and a small ε₂.", "From 1.03 eV to 1.64 eV, ε₁ is negative for one polarisation and positive for another. But to count as hyperbolic it has to be larger in size than ε₂ in both, and no such range is 0.05 eV wide. Within that stretch it comes nearest at 1.48 eV, where ε is −25 + 43i across c and 19 + 53i along c."]}, "run_times": {"this_property": ["r²SCAN single point with independent-particle optics (9 atoms, 384 k-points, 192-point k-mesh for the optics, 91 bands, k·p interpolation between the k-points): 47 s on 4 vCPUs (Intel Xeon)."]}}